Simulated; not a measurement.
{"step": "HI* → H* + I*", "covered_by": "I*, 8 in the cell, or 5.2 a nm²", "face": "NbSi₂(10-12)", "about": "Part of a network of reactions for the thermal atomic layer deposition of NbSi2 on itself. The slab was cut from the crystal at rev-vdW-DF2's lattice (a = 4.810, c = 6.607 Å), and is 7.6 Å thick, with its lowest 52% of atoms held and Si outermost. In rev-vdW-DF2 it had the lowest surface energy, by only 1 to 3%, of 24 endings of 6 low-index faces that aren't polar, each in its smallest cell, at chemical potentials midway between those of the film's equilibria with its two neighbouring solids. In rev-vdW-DF2's tests of this slab with Cl, CO and an adatom, a finer k-mesh than the energies' moved an energy of adsorption by up to 0.006 eV (0.5%), a wider cell (where the site was the same) by 0.01 eV (1.0%), and more held layers by 0.03 eV (2.5%), where the percentages are of those energies' mean size.", "method": "Plane-wave PAW DFT in our DFT code. rev-vdW-DF2 made the structures and vibrations, from starts that learned potentials proposed, and r²SCAN+rVV10, optB88-vdW and RPBE are single points on those structures. optB88-vdW is close kin to rev-vdW-DF2, so their agreement shows little. RPBE has no dispersion, so it binds large fragments too weakly, to the slab and to each other. A star marks what is adsorbed. Energies are electronic, with no zero-point energy unless they say so. PET-MAD ran with D3 dispersion. The slab is Nb27Si60, with its lowest 45 atoms held, in a cell of 1.53 nm² by 25 Å, with a dipole correction. Its k-mesh is 2×2 shifted for structures and 3×3 shifted for energies, which are extrapolated from a Gaussian smearing of 0.2 eV. Each energy had a search for lower electronic states. rev-vdW-DF2's also tested for a magnet, and the other methods have spin only where it found one. In a bond or a structure the slab's atoms are marked (s) and the layer's (l), and z is from the slab's highest atom under the layer alone. Atoms count as bonded within 1.22 times the sum of their covalent radii plus 0.1 Å, and hollows of different stacking aren't told apart. Wavenumbers are with the slab held still, so by the reduced mass the stretch of a bond to one of its atoms is too low, by up to about half where that atom is much the lighter. The layer is held still too, so the stretch of a heavy atom's bond to one of its light atoms can be several times too low. The layer's copies are spectators, and whatever the equation names is added to them. Every structure has that same count, which stay whole on the slab but are arranged anew, and its energy is taken against the layer alone, as its own search arranged it, which needn't be the lowest way. What is added can squeeze the spectators into the rest of a small cell, which can cost more than on a wide face at this coverage. Only a metal atom that is added, bare or in a complex, may bond to spectators, and not if one of its ligands is their like. Any other bond to one counts as another species, and so as another step. Whether such a layer would form, or last at a process's temperature, isn't tested here. Each reactant and product is at its lowest found, in a cell of its own with the whole layer.", "the_layer_alone_in_rev-vdW-DF2": {"copies_by_their_bonds": {"I to 1 Nb and 1 Si": 6, "I to 1 Si": 2}}, "search": "The learned potential PET-MAD began 18 scans and 40 guesses with the bonds half made, tried tops in 112 further arrangements of the spectators, and refined the lowest. DFT tried 3 of its lowest paths, and a lower one may exist. Moves between sites, of the spectators too, are taken to be faster than the step.", "known_errors": ["Against 15 barriers of small molecules on Ru, Rh, Ir and NiAl, derived from measurements (three are those of functionals that match molecular beams, one of them RPBE), the mean absolute error was 0.41 eV (46% of the mean size) in rev-vdW-DF2, 0.50 (55%) in r²SCAN+rVV10, 0.35 (39%) in optB88-vdW and 0.16 (18%) in RPBE. On average rev-vdW-DF2 put the 7 from the gas 0.56 eV (77%) too low, the 5 splittings on the surface 0.29 eV (31%) too low and the 3 recombinations 0.28 eV (22%) too high. In rev-vdW-DF2, 29 differences between them of over 0.2 eV (0.87 on average) were 58% off, and 86% had the right sign. So rev-vdW-DF2 missed our pass mark (0.2 eV and 25%, with differences under 50% off and 85% right in sign). RPBE met it. Trends between faces are barely tested. No measured case had a halogen, a precursor or a large ligand, or was on Mo or a silicide.", "That check is of clean faces. Among spectators only two values were checked, water's binding among O on Ru and CO's barrier to burning among O on Rh (with 0.44 of a layer, against the measured 0.5), and the mean absolute error was 0.18 eV (20% of the mean size) in rev-vdW-DF2, 0.33 (37%) in r²SCAN+rVV10, 0.18 (21%) in optB88-vdW and 0.27 (30%) in RPBE. These are too few for a pass.", "A lower arrangement may exist. A fragment that is no step's reactant has seldom had such a start.", "Of 161 random states and tops on covered faces, a search twice as long from another seed found one lower by over 0.1 eV for 29 (18%), by 1.12 eV at most, and only a higher one for 25. It found one for 1 of the 2 that had none.", "In 14 random cases with no spin in the narrower cells, VASP's r²SCAN+rVV10 gave the saddles' heights over their two ends within 0.008 eV of this program's on average (1.0% of their mean size), and 0.04 eV at worst."], "outcome": "The top is a saddle that was converged on DFT's forces, with a negative curvature along its mode. DFT relaxations from its two sides gave the structures before and after it. Those could stop at 0.05 eV/Å, so either may be a shelf and no true minimum. The saddle's mode hardly changes the reacting I–H distance, so it's mainly another motion, such as a turn, a slide or an approach to the slab.", "top_above_the_reactants_eV": {"covered": {"rev-vdW-DF2": 0.17, "r²SCAN+rVV10": 0.18, "optB88-vdW": 0.18, "RPBE": 0.22, "range": "0.05 eV, 27% of their mean size (0.01 eV without RPBE)"}, "clean": {"rev-vdW-DF2": 0.11, "r²SCAN+rVV10": -0.03, "optB88-vdW": 0.1, "RPBE": 0.17}}, "top_above_the_free_molecule_eV": {"covered": {"rev-vdW-DF2": -0.38, "r²SCAN+rVV10": -0.37, "optB88-vdW": -0.41, "RPBE": 0.25, "range": "0.66 eV, 187% of their mean size (0.04 eV without RPBE)", "signs": "differ, but only by RPBE's"}, "clean": {"rev-vdW-DF2": -0.27, "r²SCAN+rVV10": -0.42, "optB88-vdW": -0.27, "RPBE": 0.26}}, "top_above_the_products_eV": {"covered": {"rev-vdW-DF2": 1.28, "r²SCAN+rVV10": 1.38, "optB88-vdW": 1.36, "RPBE": 1.31, "range": "0.10 eV, 8% of their mean size (0.10 eV without RPBE)"}, "clean": {"rev-vdW-DF2": 1.87, "r²SCAN+rVV10": 1.92, "optB88-vdW": 1.84, "RPBE": 1.8}}, "reaction_energy_eV": {"covered": {"rev-vdW-DF2": -1.11, "r²SCAN+rVV10": -1.2, "optB88-vdW": -1.18, "RPBE": -1.09, "range": "0.11 eV, 10% of their mean size (0.09 eV without RPBE)", "signs": "agree"}, "clean": {"rev-vdW-DF2": -1.76, "r²SCAN+rVV10": -1.95, "optB88-vdW": -1.74, "RPBE": -1.63}}, "rise_of_the_top_from_the_clean_face_eV": {"rev-vdW-DF2": -0.11, "r²SCAN+rVV10": 0.05, "optB88-vdW": -0.14, "RPBE": -0.02, "range": "0.19 eV, of values near zero (0.19 eV without RPBE)", "signs": "differ"}, "rates": {"about": "By transition-state theory, at kT/h over the highest in free energy of the top and the two sides, with no tunnelling, diffusion or count of equivalent paths. Where two fragments meet, a constant is per site, and is to be multiplied by both coverages. The adsorbate's atoms vibrate harmonically on a rigid slab, with imaginary modes and those under 50 cm⁻¹ raised to that, which understates the entropy of what is loosely bound. They leave out the layer's own vibrations and the entropy of its arrangements.", "°C": [200, 300, 400], "forward": {"rev-vdW-DF2_zero_point_change_to_the_top_eV": -0.02, "rev-vdW-DF2_prefactor_over_the_top_at_300_°C_per_s": "2.2e+12", "log10_rate_constant_per_s": {"rev-vdW-DF2": [10.7, 11.0, 11.2], "r²SCAN+rVV10": [10.6, 10.9, 11.1], "optB88-vdW": [10.6, 10.9, 11.1], "RPBE": [10.1, 10.5, 10.8], "range": [0.6, 0.5, 0.4], "range_without_RPBE": [0.1, 0.1, 0.1]}}, "backward": {"rev-vdW-DF2_zero_point_change_to_the_top_eV": -0.06, "rev-vdW-DF2_prefactor_over_the_top_at_300_°C_per_s": "5.8e+12", "log10_rate_constant_per_s": {"rev-vdW-DF2": [-0.3, 2.0, 3.7], "r²SCAN+rVV10": [-1.4, 1.1, 2.9], "optB88-vdW": [-1.2, 1.3, 3.0], "RPBE": [-0.6, 1.7, 3.4], "range": [1.1, 0.9, 0.8], "range_without_RPBE": [1.1, 0.9, 0.8]}}, "from_the_gas": {"about": "Of an ideal gas that is trapped at every collision, and then either leaves or takes this step, on 15 sites a nm². It assumes a free way to where the path begins, which may be a ready hole in the layer, so the real chance may be orders of magnitude lower.", "collisions_per_site_and_s_at_10_Pa": [7100.0, 6500.0, 6000.0], "log10_chance_per_collision_if_the_way_in_is_free": {"rev-vdW-DF2": [0.0, -0.1, -0.2], "r²SCAN+rVV10": [0.0, -0.1, -0.2], "optB88-vdW": [0.0, 0.0, -0.1], "RPBE": [-5.4, -4.8, -4.4], "range": [5.4, 4.8, 4.3], "range_without_RPBE": [0.0, 0.1, 0.1]}}}, "in_rev-vdW-DF2": {"apart": {"HI*": "I to 1 Si", "H*": "H to 1 Si", "I*": "I to 1 Si"}, "along_the_path": {"before": {"eV_against_the_top_on_the_structures_mesh": -0.16, "parting_I1–H2_Å": 1.71, "bonded": "I to 1 Si"}, "top": {"eV_against_the_top_on_the_structures_mesh": 0.0, "parting_I1–H2_Å": 1.7, "bonded": "I to 1 Si"}, "after": {"eV_against_the_top_on_the_structures_mesh": -0.86, "parting_I1–H2_Å": 3.33, "bonded": "I to 1 Si; H to 1 Si"}}, "at_the_top": {"bonds_to_the_slab_Å": {"I1–Si(s)": [3.13]}, "own_bonds_Å": {"I1–H2": 1.7}, "bader_charge_e": -0.02, "bader_charges_e": {"I1": 0.0, "H2": -0.03}, "work_function_eV": {"the_layer_alone": 4.75, "with_it": 4.73}, "wavenumbers_cm-1": "43i 29 45 295 363 1532", "to_the_nearest_spectators_Å": ["I1–I(l) 4.08", "I1–I(l) 4.09", "I1–I(l) 4.29"], "structure_Å": "I1 0.00 0.00 2.76; H2 0.95 0.65 1.51; Si(s) -0.99 -0.28 -0.19; I(l) -3.84 1.04 1.84; I(l) 3.55 -1.50 1.39; I(l) 3.01 3.04 2.47"}}, "doubts": ["The barrier to getting through the layer from the gas has no estimate here, and may be what limits this step."], "notes_on_the_results": {"doubts": ["The top, with the layer, moves an atom of the slab by about 0.76 Å, so it doesn't simply lie on the face as that was cut.", "The clean face's top moves an atom of the slab by 0.95 Å, so it doesn't simply lie on the face as that was cut."]}, "run_times": ["a search for a fragment's layers with the learned potential PET-MAD (103 atoms): 1,825 s on 16 vCPUs (AMD EPYC).", "anneals by molecular dynamics, and relaxations with a learned potential, and not DFT (95 atoms): 102 s on one shared H100.", "relaxations with a learned potential, and not DFT (95 atoms): 1 s on one shared H100.", "rev-vdW-DF2 relaxation of a slab in our DFT code, 5 runs (95 atoms): 98 to 207 s each on 16 vCPUs (AMD EPYC, Intel Xeon).", "rev-vdW-DF2 single point on a slab in our DFT code, with a search for lower electronic states, 3 runs (95 to 97 atoms): 25 to 353 s each on 16 vCPUs (AMD EPYC).", "a search for a fragment's poses with the learned potential PET-MAD (89 atoms): 140 s on 16 vCPUs (AMD EPYC).", "a search for a step's saddles with the learned potential PET-MAD, 2 runs (89 to 97 atoms): 803 to 1,989 s each on 16 vCPUs (AMD EPYC, Intel Xeon).", "a search for a fragment's poses among spectators with the learned potential PET-MAD (97 atoms): 647 s on 16 vCPUs (Intel Xeon).", "rev-vdW-DF2 search for a saddle and its ends in our DFT code, with the learned potential PET-MAD choosing the steps (97 atoms): 772 s on 16 vCPUs (AMD EPYC).", "r²SCAN+rVV10 single point on a slab in our DFT code, with a search for lower electronic states, 2 runs (95 to 97 atoms): 170 to 226 s each on 16 vCPUs (AMD EPYC, Intel Xeon).", "optB88-vdW single point on a slab in our DFT code, with a search for lower electronic states, 2 runs (95 to 97 atoms): 76 to 182 s each on 16 vCPUs (AMD EPYC, Intel Xeon).", "RPBE single point on a slab in our DFT code, with a search for lower electronic states, 2 runs (95 to 97 atoms): 50 to 53 s each on 16 vCPUs (AMD EPYC).", "rev-vdW-DF2 force constants of an adsorbate by finite differences in our DFT code (97 atoms): 153 s on 16 vCPUs (AMD EPYC)."]}